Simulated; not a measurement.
{"formula": "La10Ga3Te3", "space_group": "P-62m", "property": "orbital make-up of the electronic states", "method": {"name": "r²SCAN, with Löwdin's projections of the states", "program": "our DFT code", "known_error": "In our tests on 61 crystals, our DFT code and VASP agreed within 0.05 eV on a centre and 1 point on a share nine times in ten, but another choice of orbitals often changes a share by 10 to 60% of itself, and typically moves a centre by 0.1 eV, or by 0.3 for an early metal's d and 0.7 for a metal's p."}, "notes": ["Our DFT code projects the states on free atoms' orbitals, made orthogonal by Löwdin's method, and our own script averages over energy, so counts and shares are approximate.", "A shell's centre is the mean energy of the middle 80% of its filled states, over all its element's atoms, and its marks are the means around their 10% and 90% points. Its count includes its share of the bonds, so a formally empty shell has one too.", "Energies are from the Fermi level, and states are counted down to −12 eV, or −17 for La 5d, Ga 4s, Ga 4p, Te 5s and Te 5p. A shell may have gaps between its marks, so its centre is a mean and needn't be a level. Weight in a distant band can pull a mark far out, and the centre too.", "Densities of states are of both spins, and are converged to about 5%, except beside narrow peaks and in dips. Those at the Fermi level are averaged over about 0.1 eV, so beside a steep edge they take in its tail.", "The rest of the states lies in shells that aren't named, such as most elements' outer s, or in no orbital, as between the atoms. Most metals' empty p shells aren't projected on, so their neighbours' counts and shares take in part of that weight.", "The d shell of La is wide enough to take in part of the neighbours' states, so its weight in the filled states and at the Fermi level can be too high.", "The f shell of La is empty in the free atom, so its count is mixed in from other states, and its weight in the filled states and at the Fermi level depends much on the projection.", "These states are calculated without spin–orbit coupling, which would split Te 5p."], "caution": "The crystal's structure or ground state is in some doubt; see the notes after the results.", "structure": {"cell": {"a": 9.467, "c": 6.618}, "sites": [["La", "3f", 0.2544, 0, 0], ["La", "3g", 0.7437, 0, 0.5], ["La", "4h", "1/3", "2/3", 0.2443], ["Ga", "3f", 0.6195, 0, 0], ["Te", "3g", 0.3834, 0, 0.5]], "relaxed_in": "r²SCAN", "starting_structure": "a calculated one from the Alexandria database"}, "values": {"filled_shells": {"La 5d": {"electrons_per_atom": 2.2, "centre_eV": -1.46, "lower_mark_eV": -5.3, "upper_mark_eV": -0.2}, "La 4f": {"electrons_per_atom": 0.1, "centre_eV": -1.17, "lower_mark_eV": -4.1, "upper_mark_eV": -0.1}, "Ga 4s": {"electrons_per_atom": 1.2, "centre_eV": -5.52, "lower_mark_eV": -5.9, "upper_mark_eV": -4.1}, "Ga 4p": {"electrons_per_atom": 2.3, "centre_eV": -0.86, "lower_mark_eV": -2.1, "upper_mark_eV": -0.2}, "Te 5s": {"electrons_per_atom": 1.6, "centre_eV": -12.03, "lower_mark_eV": -12.2, "upper_mark_eV": -11.7}, "Te 5p": {"electrons_per_atom": 4.2, "centre_eV": -3.9, "lower_mark_eV": -4.4, "upper_mark_eV": -3.0}}, "states_at_the_fermi_level_per_eV_per_atom": 0.83, "mean_states_per_eV_per_atom_in_ranges_from_the_fermi_level": {"−1.5 to 0 eV": 1.06, "−0.3 to 0 eV": 1.24, "0 to 0.3 eV": 0.92, "0 to 1.5 eV": 1.11}, "shares_at_the_fermi_level_percent": {"La 5d": 72, "Ga 4p": 12, "La 4f": 7, "Te 5p": 1, "the rest": 7}, "states_at_the_fermi_level_per_eV_per_atom_of_its_element": {"La 5d": 0.96, "La 4f": 0.088, "Ga 4s": 0.01, "Ga 4p": 0.55, "Te 5s": 0.012, "Te 5p": 0.064}}, "ground_state": {"method": "r²SCAN", "program": "our DFT code", "energy_above_hull_meV_per_atom": 78, "magnetic_order": "ferromagnetic", "kind_of_order_is_decided_in_this_method": false}, "notes_on_the_results": {"notes": ["Within 1.5 eV of the Fermi level the density of states, per eV and atom and averaged over about 0.1 eV, is highest (2.10) at the upper end of that range. Within 1.5 eV of the Fermi level it is lowest (0.55) at the lower end of that range.", "The remaining notes are on the crystal's structure and ground state.", "The magnetic order is undecided, since the lowest states are too close to rank with confidence. DFT often gives a metal weak moments that the real one lacks, so this one's may not be real."]}, "run_times": {"this_property": ["Our DFT code, r²SCAN single point with density of states (16 atoms, 150 k-points, 640-point k-mesh for the density of states, spin-polarised): 20 min on 16 vCPUs (Intel Xeon)."]}}